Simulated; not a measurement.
{"formula": "CoMnAsO6", "space_group": "C2/c", "property": "magnetic ordering temperature, exchange couplings and magnons", "method": {"name": "r²SCAN+U (U = 2.3 eV on Co and 1.7 eV on Mn) fit to collinear orders' energies, with a classical Monte Carlo", "program": "The DFT code and UppASD 6.0.2", "known_error": "On oxides and fluorides with a U it was mostly too low, and came within a quarter of the measured ordering temperature for 7 of 9 in our first test but only 1 of 11 in a second, where it gave 0.1 to 2 times the measured one, and it was far too high for a ferromagnetic iodide."}, "notes": ["These values belong to the calculated collinear order, which may well not be the real one, and another order would have others.", "The couplings are from the energies of collinear orders, with the relaxed crystal held. 24 runs were made, in cells of up to 72 atoms. The k-meshes have 36 to 54 points.", "The magnons are from linear spin-wave theory without anisotropy.", "The Curie–Weiss temperature is much rougher than an ordering temperature, and can have the wrong sign where couplings compete.", "A coupling's neighbours are the number of such pairs that an atom of its first site has, on average.", "With a U the couplings and magnons may still be too strong. Classical spins order too low, which can hide that in the temperature.", "The remaining notes are on the crystal's structure and ground state.", "The crystal's structure is within 0.1 Å of space group P-31c.", "In our tests on oxides, the gap in r²SCAN with a U missed measured ones by 0.5 eV on average, and was about as often too wide as too narrow.", "r²SCAN+U can choose the wrong magnetic order, or give one to a crystal that really has none.", "With a U, an order of the d orbitals can distort a crystal far more than it really does."], "values": {"neel_temperature_K": 123, "mean_field_temperature_K": 193, "curie_weiss_temperature_K": -246, "model_keeps_the_order": true, "magnon_bandwidth_meV": 33, "fastest_magnon_speed_km_per_s": 11, "slowest_magnon_speed_km_per_s": 5.8, "mean_spins_with_what_they_induce_μB": {"Co": 4.0, "Mn": 3.0}, "chief_couplings": [{"pair": "Co–Mn", "distance_Å": 3.48, "neighbours": 2, "spins": "opposed", "J_meV": -11.5}, {"pair": "Co–Mn", "distance_Å": 3.51, "neighbours": 2, "spins": "opposed", "J_meV": -13.1}, {"pair": "Co–Mn", "distance_Å": 3.54, "neighbours": 2, "spins": "parallel", "J_meV": -3.2}, {"pair": "Co–Mn", "distance_Å": 5.91, "neighbours": 2, "spins": "parallel", "J_meV": 0.5}, {"pair": "Co–Mn", "distance_Å": 5.94, "neighbours": 2, "spins": "parallel", "J_meV": 1.6}, {"pair": "Co–Co", "distance_Å": 4.32, "neighbours": 2, "spins": "parallel", "J_meV": 0.7}, {"pair": "Co–Co", "distance_Å": 4.76, "neighbours": 2, "spins": "parallel", "J_meV": -1.3}, {"pair": "Co–Co", "distance_Å": 4.8, "neighbours": 2, "spins": "opposed", "J_meV": 0.7}, {"pair": "Co–Co", "distance_Å": 6.39, "neighbours": 2, "spins": "parallel", "J_meV": -1.6}, {"pair": "Co–Co", "distance_Å": 6.44, "neighbours": 4, "spins": "opposed", "J_meV": -2.7}, {"pair": "Mn–Mn", "distance_Å": 4.76, "neighbours": 2, "spins": "parallel", "J_meV": -1.6}, {"pair": "Mn–Mn", "distance_Å": 4.8, "neighbours": 4, "spins": "opposed", "J_meV": -1.9}, {"pair": "Mn–Mn", "distance_Å": 5.11, "neighbours": 2, "spins": "parallel", "J_meV": -2.2}, {"pair": "Mn–Mn", "distance_Å": 5.11, "neighbours": 2, "spins": "opposed", "J_meV": -1.5}, {"pair": "Mn–Mn", "distance_Å": 5.15, "neighbours": 2, "spins": "opposed", "J_meV": 1.1}]}, "structure": {"cell": {"a": 4.759, "b": 8.341, "c": 8.634, "beta": 90.55}, "sites": [["Co", "4a", 0, 0, 0], ["Mn", "4e", 0, 0.3359, 0.25], ["As", "4e", 0, 0.6687, 0.25], ["O", "8f", 0.1525, 0.494, 0.8672], ["O", "8f", 0.171, 0.1767, 0.8669], ["O", "8f", 0.1829, 0.1746, 0.3659]], "relaxed_in": "r²SCAN+U (U = 2.3 eV on Co and 1.7 eV on Mn)", "starting_structure": "a calculated one from the Alexandria database"}, "ground_state": {"method": "r²SCAN+U", "program": "dft", "energy_above_hull_meV_per_atom": 52, "magnetic_order": "antiferromagnetic", "kind_of_order_is_decided_in_this_method": false}, "notes_on_the_results": {"notes": ["They are fitted to E = −Σ J e·e over pairs of unit vectors, so a positive J favours parallel spins. There are 16 couplings, out to 6.4 Å, which take in those of longer bonds. Of the couplings, 1 is too small to tell from none, and taken as none. The fit has no separate term for 2 bonds within that reach, the shortest at 5.95 Å, so their couplings are either missing or taken in by others. The fit misses the energies by 0.41 meV per spin, where those energies span 59 meV per spin.", "All of one atom's couplings add up to: Co +51.9, Mn +48.0 meV. In such a sum each counts as positive where it favours this order. In the model, parallel spins lie 58 meV per spin above this order, with the structure held.", "In the model this order is stable against every small turn, so no spiral, canting or other order lies lower.", "With the same couplings, quantum spins that all had one S would have mean-field and Curie–Weiss temperatures (S + 1)/S times as large as these classical ones. But the model's moments differ in size, and if the real spins do too, no such factor holds.", "The remaining notes are on the crystal's structure and ground state.", "The crystal's relaxation began in space group P-31c with 18 atoms in the primitive cell, and didn't keep that symmetry."]}, "run_times": {"this_property": ["r²SCAN+U single point, 24 runs (spin-polarised): from 16 s (36 atoms, 54 k-points) to 4.9 min (72 atoms, 36 k-points) on 16 vCPUs (AMD EPYC), summing to 30 min.", "UppASD, classical Heisenberg Monte Carlo temperature scan with the model's ground state and spin waves (8 spins and 88 couplings per cell, supercells of some thousands of spins): 15 s on 16 vCPUs (Intel Xeon).", "Together these used 8.1 vCPU-hours."]}}